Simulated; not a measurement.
{"formula": "CsLiSO4", "space_group": "Pnma", "property": "point defect", "of": {"defect": "F on O's site", "site": ["O", "4c", 0.0391, 0.25, 0.5783]}, "method": {"name": "r²SCAN supercell at one k-point, searched from several starting structures in PBEsol, corrected for its size, and set against HSE06's band edges", "program": "VASP 6.6.1, with our DFT code for the band edges and the permittivity, and pydefect 0.10.1 for the correction", "known_error": "Twenty donors' levels were 0.15 eV from measured ones on average, but the seven deeper than 0.1 eV were 0.4 off and the worst 1.4, and localised holes were up to 0.8 eV too deep; formation energies were 0.5 eV off for Schottky and Frenkel pairs, nearly all in halides, and a like calculation of neutral oxygen vacancies was 0.8 eV off."}, "notes": ["The remaining notes are on the crystal's structure and ground state.", "The gap in r²SCAN is typically 20 to 30% too narrow, by our tests."], "caution": "Some of these results are doubtful; see the notes after them.", "values": {"host_band_gap_eV": 7.13, "stable_charges": [1, 0, -1], "transition_levels": [{"charges": "+1/0", "above_valence_band_eV": null, "below_conduction_band_eV": null}, {"charges": "0/-1", "above_valence_band_eV": 3.74, "below_conduction_band_eV": 3.39, "kind": "hole localised at the defect"}], "formation_energy_with_fermi_level_at_valence_band_top_eV": {"+1": -1.67, "0": 1.49, "-1": 5.23}, "formation_energy_with_fermi_level_in_mid_gap_eV": 1.49, "growth_for_these_energies": {"favours_the_defect": "most", "chemical_potentials_from_elements_at_0_K_eV": {"F": -2.9, "O": -1.91}, "in_equilibrium_with": ["elemental S", "solid Cs₂SO₄ from the Materials Project", "solid LiF from the Materials Project", "solid CsSO₃F from the Materials Project"]}, "unpaired_electrons": {"+1": 0, "0": 1, "-1": 0}}, "structure": {"cell": {"a": 8.659, "b": 5.456, "c": 9.567}, "sites": [["Cs", "4c", 0.0034, 0.25, 0.2184], ["Li", "4c", 0.3204, 0.25, 0.9171], ["S", "4c", 0.2091, 0.25, 0.5798], ["O", "4c", 0.0391, 0.25, 0.5783], ["O", "4c", 0.2653, 0.25, 0.7255], ["O", "8d", 0.2316, 0.5291, 0.0071]], "relaxed_in": "r²SCAN", "starting_structure": "a measured one from the Crystallography Open Database"}, "ground_state": {"method": "r²SCAN", "program": "our DFT code", "energy_above_hull_meV_per_atom": 0, "magnetic_order": "none"}, "notes_on_the_results": {"notes": ["The perfect crystal gains by a distortion that a defect or a carrier set off in another calculation, so it is probably unstable at 0 K, and these numbers are for the undistorted form.", "Charges from +1 to −1 were calculated, in a supercell of 56 atoms whose images lie 10.2 Å apart. There, at one mean-value k-point, away from Γ, VASP relaxed 13 defect structures with PBEsol, and then, with r²SCAN, the best at each charge that the defect held. A relaxation stops, often at its first step in the second functional, once it is predicted to gain under 4 meV more in the first or 8 meV in the second, and that gain is counted. One that runs out of steps may have up to 50 meV left. The size correction (after Kumagai and Oba) uses a static permittivity taken as 6.2 to 8.7 by axis. In our DFT code's perturbation theory with r²SCAN a polar vibration is imaginary, at 39i cm⁻¹, so the crystal has no static permittivity of its own, and that vibration is taken as real and very soft. Of three sites it is on the one that is lowest at a charge of +1, by 0.11 and 0.11 eV in PBEsol. Its other charges were started only there, and on another site its levels may differ.", "Aligned by the mean electrostatic potential, HSE06's valence-band top lies 0.84 eV below r²SCAN's, and its conduction-band bottom 0.18 eV above r²SCAN's, whose gap is 6.11 eV with the supercell's settings. Unless it is said below, a deep level stays put while those edges move, so its depth changes by that edge's shift.", "The level (+1/0) isn't settled, since if the localised hole comes out too deep, it comes out too near the valence band. The crossing (+1/−1) doesn't depend on that, and lies 3.45 eV above the valence-band top. At the level (0/−1) the hole is localised on and around one S (one with 3 O neighbours). Its energy is taken from the orbital that it empties, in the distorted cell with that orbital filled, since r²SCAN would spread it out, and moves with the valence-band top from r²SCAN to HSE06. In our tests holes that spread this far over their neighbours came out 0.2 to 0.3 eV too deep in a cell of the usual size.", "At a charge of +1, it has 1 S at 1.61 Å and 1 Li at 2.17 Å, where O had 1 S at 1.47 Å and 1 Li at 1.89 Å, and lies 0.3 Å off the site. At a charge of −1, it has 1 Li at 1.71 Å, where O had 1 S at 1.47 Å and 1 Li at 1.89 Å (of which 1 S is now 3.19 Å away), and lies 0.7 Å off the site, and one S atom has moved 1.1 Å away from the defect's site. At a charge of 0 the defect has the localised hole. 32% of its orbital is on one S, with 62% in all on three O nearby. The S's 3 bonds to O, of 1.52 Å, shorten by 0.05 Å. The S moves 0.22 Å relative to those neighbours. Farther out, three O at 5.19 to 5.77 Å move most, by 0.40 to 0.43 Å.", "The following capture's numbers are only for information, and aren't settled, since the carrier is loosely trapped, and in GaN such a one's emission came out 0.8 eV too low. At a charge of 0 the defect can capture an electron from the conduction-band bottom, which frees 3.38 eV. The atoms then move, by 7.0 amu^½ Å in mass-weighted distance, and give 1.71 eV to phonons, so the emission peaks at 1.67 eV. Of that relaxation, 0.51 eV is the correction for the cell's size, mostly for the ions' polarisation beyond it. The motion and its forces are only those within the cell. By the forces that set off that motion, the phonons' mean energy is 91 meV, and so the Huang–Rhys factor is 19. That makes the band 0.93 eV wide at half its height in the cold, and 0.96 eV at 300 K. The two states' parabolas cross 0.41 eV up, which is the classical barrier to capture without light. Any error in HSE06's gap passes into these energies.", "At a charge of 0 and −1 at least one starting structure didn't settle, or rearranged the whole cell, and is left out.", "By this method a hole also traps itself in the perfect crystal, by 1.08 eV, so no more than the rest of its depth binds it to the defect.", "These numbers aren't settled, and are only for information. Counted from the valence-band top, the runs put the level (+1/0) at 3.16 eV.", "F₂ and O₂ are taken as no richer than at 1000 K and 1 bar, and all else is at 0 K. With the Fermi level less than 1.67 eV above the valence-band top, or less than 1.89 eV below the conduction-band bottom, its energy is below zero, so it would form until it had pushed the Fermi level back.", "The charge 0 is stable by only 0.29 eV, which is within this method's error, so it may not be stable at all. Only the nearest neighbours are listed, so longer bonds may be left out. HSE06 often makes so wide a gap too narrow, by a few tenths of an eV or, in the widest, by over 2 eV, so levels may lie further from one edge or both than is given, and one just inside the true gap may be missed. The edges' error also passes into the formation energies of charged states, and of those with a shallow or localised carrier.", "Another form of this crystal is 1 meV per atom lower, so this one may be unstable to a distortion that this supercell can't hold."]}, "run_times": {"this_property": ["Our DFT code, r²SCAN single point (28 atoms, 24 k-points): 15 s on 4 vCPUs (AMD EPYC).", "Our DFT code, HSE06 single point (28 atoms, 18 k-points): 75 s on 16 vCPUs (AMD EPYC).", "Our DFT code, r²SCAN single point with band energies (28 atoms, 54 k-points, bands at 4 k-points): 20 s on 4 vCPUs (AMD EPYC).", "Our DFT code, r²SCAN DFPT Γ-point phonons, permittivity and Born charges with their ground state (28 atoms, 24 k-points, further k-points of its own for the field's response): 76 s on 16 vCPUs (AMD EPYC).", "pydefect, finite-size charge corrections, 19 runs: 2 to 3 s each on 4 vCPUs, summing to 44 s.", "Its runs, timed or not, include those on the perfect crystal, and any on an element, but not those behind its hull of competing phases."]}}